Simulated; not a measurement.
{"formula": "Ra2CeReO6", "space_group": "Fm-3m", "property": "relaxed structure and formation energy", "method": {"name": "r²SCAN+U (U = 1 eV on Ce)", "program": "dft", "known_error": "On oxides and halides of Ce and uranium in our tests, it missed measured formation enthalpies by 0.04 eV per atom on average."}, "notes": ["A learned potential took the relaxation's first steps, and DFT finished it. No distortion of lower symmetry was looked for, except any that an order of spins or orbitals brings, so the crystal may be unstable against one.", "The values with spin–orbit coupling rest on a further run, with no atom moved and the spins started along c. All the others leave it out.", "The hull is built from a list of measured and predicted phases of these elements, in the same method. Most of those were relaxed by a learned potential and then loosely by DFT, which in a few left the potential's cell as it was.", "The energies of the metals with a U, and of O₂, F₂ and Cl₂, each have a shift that is fitted to measured formation enthalpies.", "The formation energy is relative to bcc Ra, Ce's fitted energy, hcp Re and O₂'s fitted energy.", "Nearly all the compounds of Ra from which the hull is built are copies of like elements' compounds, so a missing competing phase is likelier than usual.", "Radium has no stable isotope, so this crystal is radioactive.", "Its gap is called direct or indirect in the zone of the magnetic cell, which is twice as large as the crystal's primitive cell and folds its bands.", "Its two gaps alone don't show whether spin–orbit coupling has inverted the bands.", "The formation energy isn't corrected for spin–orbit coupling.", "The magnetic orders were compared without spin–orbit coupling, which is strong on Re, and can change which is lowest.", "r²SCAN+U can choose the wrong magnetic order, or give one to a crystal that really has none."], "caution": "Some of these results are doubtful; see the notes after them.", "values": {"formation_energy_eV_per_atom": -2.906, "energy_above_hull_meV_per_atom": 0, "band_gap_eV": 0.25, "gap_is_direct": true, "least_direct_gap_eV": 0.25, "density_g_per_cm3": 9.22, "volume_Å3_per_atom": 15.75, "magnetic_order": "antiferromagnetic", "kind_of_order_is_decided_in_this_method": true, "net_moment_μB_per_formula_unit": 0.0, "band_gap_with_spin_orbit_eV": 0.23, "dimensions_of_bonding": 3, "is_polar": false, "nearest_neighbours_Å": {"Re–O": 2.01, "Ce–O": 2.27, "Ra–O": 3.03}, "neighbours": {"Ra": "12 O at 3.03 Å [RaO₁₂ cuboctahedron]", "Ce": "6 O at 2.27 Å [CeO₆ octahedron]", "Re": "6 O at 2.01 Å [ReO₆ octahedron]", "O": "1 Re at 2.01 Å, 1 Ce at 2.27 Å and 4 Ra at 3.03 Å"}, "shortest_distances_of_other_pairs_Å": {"Ra–Ce": 3.71, "Ra–Re": 3.71}, "lowest_mixture_of_other_formulas": [{"formula": "Ra2ReO5", "space_group": "Pnma", "share_of_atoms": 0.533, "formation_energy_eV_per_atom": -2.59, "structure_is_by_analogy": true}, {"formula": "RaCeO3", "space_group": "Imma", "share_of_atoms": 0.333, "formation_energy_eV_per_atom": -3.427, "structure_is_by_analogy": true}, {"formula": "CeO2", "space_group": "Fm-3m", "share_of_atoms": 0.1, "formation_energy_eV_per_atom": -3.768, "structure_is_from": "the Materials Project"}, {"formula": "Re", "share_of_atoms": 0.033}], "energy_above_that_mixture_meV_per_atom": -6}, "structure": {"cell": {"a": 8.573}, "sites": [["Ra", "8c", 0.25, 0.25, 0.25], ["Ce", "4a", 0, 0, 0], ["Re", "4b", 0.5, 0.5, 0.5], ["O", "24e", 0.265, 0, 0]], "relaxed_in": "r²SCAN+U (U = 1 eV on Ce)", "before_relaxation": {"source": "a guess, made by putting other elements into another crystal's structure, with its cell estimated from like compounds, by learned potentials and a fit to DFT's volumes", "space_group": "Fm-3m", "cell": {"a": 8.556}, "sites": [["Ra", "8c", 0.25, 0.25, 0.25], ["Ce", "4a", 0, 0, 0], ["Re", "4b", 0.5, 0.5, 0.5], ["O", "24e", 0.2631, 0, 0]]}}, "notes_on_the_results": {"notes": ["Through its 12 O, Ra shares faces with 6 Ra, 4 Ce and 4 Re, and corners with 12 Ra. Through its 6 O, Ce shares faces with 8 Ra, and corners with 6 Re. Through its 6 O, Re shares faces with 8 Ra, and corners with 6 Ce.", "No other structure of this formula was found to lie lower.", "The relaxed crystal is itself among the listed phases, one built by analogy with a form of Ba₂GdReO₆.", "Occupations of the f shells' natural orbitals, out of 1 for each spin, with U = 1 eV on Ce: Ce, majority 0.14, 0.11 × 3, 0.05 × 2, 0.00 and minority 0.10 × 2, 0.07, 0.05 × 2, 0.03, 0.00.", "The crystal has moments on Re, which has no U, and in our tests on such compounds so narrow a gap in r²SCAN+U was typically a seventh of HSE06's."]}, "run_times": {"relaxation_and_ground_state": ["The learned potential PET-MAD, first guess at the structure, which DFT may not use (10 atoms): 10 s on 4 vCPUs (AMD EPYC).", "r²SCAN+U single point, 12 runs: from 11 s (10 atoms, 5×5×5 k-mesh, light settings) to 2.7 min (20 atoms, 108 k-points, spin-polarised) on 4 vCPUs (Intel Xeon), summing to 11 min.", "r²SCAN+U search for the lowest filling of the orbitals (10 atoms, 16 k-points, spin-polarised, light settings): 18 s on 4 vCPUs (Intel Xeon).", "r²SCAN+U relaxation (10 atoms, 5×5×5 k-mesh, spin-polarised, 5 steps): 81 s on 4 vCPUs (Intel Xeon).", "r²SCAN+U single point with band energies, 2 runs (20 atoms, 108 k-points, spin-polarised): 28 s (bands at 18 k-points) and 56 s (bands at 67 k-points) on 16 vCPUs (Intel Xeon).", "r²SCAN+U single point with band energies (20 atoms, 36 k-points, bands at 10 k-points, spin-polarised): 72 s on 4 vCPUs (Intel Xeon).", "r²SCAN+U+SOC single point with band energies, 2 runs (20 atoms, 36 k-points): 3.8 min (bands at 10 k-points) and 10 min (with a search for the band edges over many further k-points) on 16 vCPUs (Intel Xeon).", "Together these used 5.0 vCPU-hours."]}}